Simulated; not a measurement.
{"formula": "Ba3Cr2MoO9", "space_group": "P6_3/mmc", "property": "magnetic ordering temperature, exchange couplings and magnons", "method": {"name": "r²SCAN linear response, with a classical Monte Carlo", "program": "The DFT code and UppASD 6.0.2", "known_error": "On insulators it came within a fifth of the measured ordering temperature for 10 of 16 in our first test, but within a quarter for only 3 of 11 in a second, where it gave 0.5 to 5 times the measured one."}, "notes": ["These values belong to the calculated collinear order, which may well not be the real one, and another order would have others.", "The spins are turned slightly, with all the electrons free to relax, and the energy is mapped on E = −Σ J e·e over pairs of unit vectors, so a positive J favours parallel spins.", "The response is on a k-mesh of 45 points, with 612 empty bands and a smearing of 0.05 eV.", "The response leaves out the U with which the crystal was relaxed.", "The model leaves out anisotropy, which can hold a collinear order against a small gain.", "The Curie–Weiss temperature is much rougher than an ordering temperature, and can have the wrong sign where couplings compete.", "A coupling's neighbours are the number of such pairs that an atom of its first site has, on average.", "With the same couplings, quantum spins S would have mean-field and Curie–Weiss temperatures (S + 1)/S times as large as these classical ones.", "For Cr, Mn, Fe and Ni, r²SCAN's couplings are about 1.1 to 1.7 times too strong (judging by Alaei et al., arXiv:2504.15764). Classical spins order too low, which partly hides that in the temperature.", "The remaining notes are on the crystal's structure and ground state.", "In our tests on oxides, the gap in r²SCAN with a U missed measured ones by 0.5 eV on average, and was about as often too wide as too narrow.", "r²SCAN+U can choose the wrong magnetic order, or give one to a crystal that really has none."], "caution": "Some of these results are doubtful; see the notes after them.", "values": {"neel_temperature_K": null, "mean_field_temperature_K": null, "curie_weiss_temperature_K": -408, "model_keeps_the_order": false, "magnon_bandwidth_meV": null, "mean_spins_with_what_they_induce_μB": {"Cr": 2.85}, "chief_couplings": [{"pair": "Cr–Cr", "distance_Å": 2.53, "neighbours": 1, "spins": "opposed", "J_meV": -65.1}, {"pair": "Cr–Cr", "distance_Å": 5.55, "neighbours": 3, "spins": "67% opposed", "J_meV": -7.8}, {"pair": "Cr–Cr", "distance_Å": 5.7, "neighbours": 6, "spins": "67% opposed", "J_meV": -3.0}]}, "structure": {"cell": {"a": 5.702, "c": 13.992}, "sites": [["Ba", "2b", 0, 0, 0.25], ["Ba", "4f", "1/3", "2/3", 0.1007], ["Cr", "4f", "1/3", "2/3", 0.6597], ["Mo", "2a", 0, 0, 0], ["O", "6h", 0.5162, 0.0324, 0.25], ["O", "12k", 0.1608, 0.3216, 0.5783]], "relaxed_in": "r²SCAN+U (U = 1 eV on Cr and 2.7 eV on Mo)", "starting_structure": "a calculated one from the Materials Project"}, "ground_state": {"method": "r²SCAN+U", "program": "dft", "energy_above_hull_meV_per_atom": 0, "magnetic_order": "antiferromagnetic"}, "notes_on_the_results": {"notes": ["In this calculation it is an insulator.", "All of one atom's couplings add up to: Cr +75.2 meV. In such a sum each counts as positive where it favours this order. The model fades them out between 7 and 14 Å, and each sum is of the faded ones, though the chief couplings are given whole. Pairs that the crystal's symmetry relates have different couplings in this order, which no Heisenberg model on a rigid lattice would give. The couplings are therefore averaged, and then add up to: Cr +78.6 meV. In the model, parallel spins lie 92 meV per spin above this order, with the structure held.", "Cooled in UppASD, the model ends in a spiral or canted state, 0.48 meV per spin below this order. That gain is 1.2% of the cooled state's energy. In that state the Cr–Cr pairs at 5.55 Å that are parallel in this order have a mean cosine of −0.16, and the Cr–Cr pairs at 5.70 Å that are opposed in this order have a mean cosine of −0.39. That is for the averaged couplings. With those that were calculated, a small turn lowers this order's energy.", "In a classical Monte Carlo (UppASD) the cooled state orders at 33 K, against 308 K in mean field. Since that state isn't the collinear order that was calculated, neither of its temperatures is given as a value. Couplings from small turns may not hold so far from the calculated order, so they suggest only that turning some spins would lower it. Many other orders have almost the same energy, and the order in which the simulated sample began may only be frozen in, so the Monte Carlo's figure is an upper bound."]}, "run_times": {"this_property": ["r²SCAN single point (60 atoms, 24 k-points, spin-polarised, light settings): 20 s on 16 vCPUs (AMD EPYC).", "r²SCAN single point with exchange couplings (60 atoms, 45 k-points, spin-polarised): 23 min on 32 vCPUs (AMD EPYC).", "UppASD, classical Heisenberg Monte Carlo temperature scan with the model's ground state (8 spins and 460 couplings per cell, supercells of some thousands of spins): 21 s on 16 vCPUs (AMD EPYC).", "Together these used 13 vCPU-hours."]}}